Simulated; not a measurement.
{"formula": "TlIn2F4", "space_group": "P1", "property": "electric field gradients and quadrupole couplings", "method": {"name": "r²SCAN", "program": "dft", "known_error": "In our tests on 74 crystals, 83 quadrupole couplings of various elements lay typically 10% from the measured ones, and within 25% four times in five, though small ones can be far off."}, "notes": ["The gradients are for atoms at rest. Vzz is the tensor's principal value of largest size. A coupling is the size of eQVzz/h, for the isotope's tabulated quadrupole moment Q (Stone, IAEA, INDC(NDS)-0833, 2021). A site's number counts its element's sites in the structure's order.", "Spin–orbit coupling is left out, which can move the gradients at and beside Tl and In. In our tests it moved some heavy elements' by next to nothing, and Bi's in Bi₂Se₃ by over half.", "We haven't compared a gradient at Tl1 and Tl2 with measurement, so the known error doesn't cover it.", "The remaining notes are on the crystal's structure and ground state.", "Without spin–orbit coupling, the gap in r²SCAN of a halide of Tl or Pb is typically about 10% too narrow."], "caution": "Some of these results are doubtful; see the notes after them.", "values": {"sites": {"Tl1": {"Vzz_1e21_V_per_m2": 8.53, "asymmetry": 0.6}, "Tl2": {"Vzz_1e21_V_per_m2": -9.5, "asymmetry": 0.54}, "In1": {"Vzz_1e21_V_per_m2": -15.4, "asymmetry": 0.35, "Vzz_axis": "towards a neighbouring F", "isotope": "115In", "quadrupole_coupling_size_MHz": 287, "highest_NQR_line_MHz": 47.3}, "In2": {"Vzz_1e21_V_per_m2": -7.78, "asymmetry": 0.39, "Vzz_axis": "at 32° to its shortest bond (to F)", "isotope": "115In", "quadrupole_coupling_size_MHz": 145, "highest_NQR_line_MHz": 23.9}, "In3": {"Vzz_1e21_V_per_m2": -17.7, "asymmetry": 0.65, "Vzz_axis": "at 32° to its shortest bond (to F)", "isotope": "115In", "quadrupole_coupling_size_MHz": 331, "highest_NQR_line_MHz": 53.2}, "In4": {"Vzz_1e21_V_per_m2": -12.7, "asymmetry": 0.36, "Vzz_axis": "at 43° to its shortest bond (to F)", "isotope": "115In", "quadrupole_coupling_size_MHz": 238, "highest_NQR_line_MHz": 39.2}, "F1": {"Vzz_1e21_V_per_m2": 6.56, "asymmetry": 0.88}, "F2": {"Vzz_1e21_V_per_m2": 4.1, "asymmetry": 0.12}, "F3": {"Vzz_1e21_V_per_m2": 8.29, "asymmetry": 0.32}, "F4": {"Vzz_1e21_V_per_m2": 9.74, "asymmetry": 0.09}, "F5": {"Vzz_1e21_V_per_m2": 7.83, "asymmetry": 0.49}, "F6": {"Vzz_1e21_V_per_m2": 7.27, "asymmetry": 0.39}, "F7": {"Vzz_1e21_V_per_m2": 8.0, "asymmetry": 0.31}, "F8": {"Vzz_1e21_V_per_m2": -5.12, "asymmetry": 0.75}}}, "structure": {"cell": {"a": 6.087, "b": 6.948, "c": 7.639, "alpha": 113.58, "beta": 103.18, "gamma": 105.21}, "sites": [["Tl", "1a", 0, 0, 0], ["Tl", "1a", 0.3163, 0.6673, 0.8054], ["In", "1a", 0.2574, 0.6341, 0.2907], ["In", "1a", 0.6333, 0.3313, 0.4378], ["In", "1a", 0.7595, 0.4545, 0.058], ["In", "1a", 0.9595, 0.0491, 0.5491], ["F", "1a", 0.1572, 0.8116, 0.5461], ["F", "1a", 0.2547, 0.3656, 0.3803], ["F", "1a", 0.3668, 0.9464, 0.2782], ["F", "1a", 0.4161, 0.4437, 0.0799], ["F", "1a", 0.6141, 0.7694, 0.5073], ["F", "1a", 0.6104, 0.0967, 0.9508], ["F", "1a", 0.6315, 0.4488, 0.7736], ["F", "1a", 0.8091, 0.8324, 0.2014]], "relaxed_in": "r²SCAN", "starting_structure": "a calculated one from the Alexandria database"}, "ground_state": {"method": "r²SCAN", "program": "dft", "energy_above_hull_meV_per_atom": 63, "magnetic_order": "none"}, "notes_on_the_results": {"notes": ["By Löwdin's projections, In1's p orbital along the axis of Vzz holds 0.54 electrons, and the two across it 0.32 each on average; In3's p orbital along the axis of Vzz holds 0.53 electrons, and the two across it 0.32 each on average; In4's p orbital along the axis of Vzz holds 0.40 electrons, and the two across it 0.24 each on average. These counts move charge from anions to cations, so they compare only between sites with like neighbours, and to about 0.03 electron. In our tests such counts followed large changes of a gradient, but not always those of about 10%.", "Where the asymmetry is near 1, Vzz's sign and axis say little."]}, "run_times": {"this_property": ["r²SCAN single point with electric field gradients (14 atoms, 150 k-points): 22 s on 16 vCPUs (Intel Xeon).", "r²SCAN single point (14 atoms, 150 k-points): 29 s on 16 vCPUs (Intel Xeon).", "Together these used 14 vCPU-minutes."]}}